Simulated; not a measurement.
{"formula": "FrLuTe4", "space_group": "P4/nbm", "property": "electric field gradients and quadrupole couplings", "method": {"name": "r²SCAN+rVV10", "program": "dft", "known_error": "In our tests on 74 crystals, 83 quadrupole couplings of various elements lay typically 10% from the measured ones, and within 25% four times in five, though small ones can be far off."}, "notes": ["The gradients are for atoms at rest. Vzz is the tensor's principal value of largest size. A coupling is the size of eQVzz/h, for the isotope's tabulated quadrupole moment Q (Stone, IAEA, INDC(NDS)-0833, 2021).", "Spin–orbit coupling is left out, which can move the gradients at and beside Lu and Te. In our tests it moved some heavy elements' by next to nothing, and Bi's in Bi₂Se₃ by over half.", "We haven't compared a gradient at Fr with measurement, so the known error doesn't cover it.", "The remaining notes are on the crystal's structure and ground state.", "Nearly all the compounds of Fr from which the hull is built are copies of like elements' compounds, so a missing competing phase is likelier than usual."], "caution": "The crystal's structure or ground state is in some doubt; see the notes after the results.", "structure": {"origin_choice": 2, "cell": {"a": 6.795, "c": 9.526}, "sites": [["Fr", "2a", 0.25, 0.25, 0], ["Lu", "2b", 0.25, 0.25, 0.5], ["Te", "8m", 0.104, 0.896, 0.3139]], "relaxed_in": "r²SCAN+rVV10", "starting_structure": "a guess, made by putting other elements into another crystal's structure, with its cell estimated from like compounds, by learned potentials and a fit to DFT's volumes"}, "values": {"sites": {"Fr": {"Vzz_1e21_V_per_m2": -17.5, "asymmetry": 0.0}, "Lu": {"Vzz_1e21_V_per_m2": 5.04, "asymmetry": 0.0, "Vzz_axis": "along c", "isotope": "175Lu", "quadrupole_coupling_size_MHz": 426, "highest_NQR_line_MHz": 91.2}, "Te": {"Vzz_1e21_V_per_m2": 71.1, "asymmetry": 0.23}}}, "ground_state": {"method": "r²SCAN+rVV10", "program": "dft", "energy_above_hull_meV_per_atom": 10, "magnetic_order": "none"}, "notes_on_the_results": {"notes": ["The remaining notes are on the crystal's structure and ground state.", "In r²SCAN+rVV10, a gap as narrow as this crystal's is often half the real one, or less."]}, "run_times": {"this_property": ["r²SCAN+rVV10 single point with electric field gradients (12 atoms, 96 k-points): 65 s on 4 vCPUs (Intel Xeon)."]}}